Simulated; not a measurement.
{"formula": "Mg16Al12Ge", "space_group": "R3m", "property": "plasma frequency and Fermi velocity", "method": {"name": "r²SCAN", "program": "The DFT code and BoltzTraP2 26.3.1", "known_error": "In our tests on 28 metals, its plasma frequencies missed the measured ones by 13% in the median and were mostly too high, most of all in the magnets Fe and FeSn, at 1.7 and 2.6 times the measured."}, "notes": ["BoltzTraP2 interpolated the bands from 6644 irreducible k-points. The sums over the Fermi surface are at 300 K, without spin–orbit coupling. The plasma frequency is Drude's, unscreened. All electrons are taken to have one mean free path λ, which isn't calculated. Correlations that make electrons heavier are left out."], "caution": "The crystal's structure or ground state is in some doubt; see the notes after the results.", "values": {"plasma_frequency_eV": 3.77, "rms_fermi_velocity_1e5_m_per_s": 5.72, "resistivity_times_mean_free_path_1e-16_ohm_m2": 22.2, "lowest_plasma_frequency_eV": 3.64, "highest_plasma_frequency_eV": 3.84, "resistivity_times_mean_free_path_along_best_axis_1e-16_ohm_m2": 21.7, "resistivity_times_mean_free_path_along_worst_axis_1e-16_ohm_m2": 23.5}, "structure": {"cell": {"a": 14.698, "c": 9.125}, "sites": [["Mg", "3a", 0, 0, 0], ["Mg", "9b", 0.098, 0.902, 0.4924], ["Mg", "9b", 0.1163, 0.8837, 0.8872], ["Mg", "9b", 0.1998, 0.8002, 0.1177], ["Mg", "18c", 0.041, 0.3607, 0.3638], ["Al", "9b", 0.208, 0.792, 0.6084], ["Al", "9b", 0.2704, 0.7296, 0.3733], ["Al", "18c", 0.0007, 0.1851, 0.1842], ["Ge", "3a", 0, 0, 0.3033]], "relaxed_in": "r²SCAN", "starting_structure": "a calculated one from the Materials Project"}, "ground_state": {"method": "r²SCAN", "program": "dft", "energy_above_hull_meV_per_atom": 48, "magnetic_order": "none"}, "notes_on_the_results": {"notes": ["The plasma frequency is 3.84 eV in the ab plane and 3.64 along c, with a root mean square of 3.77. On their own k-mesh, these sums have 0.33 states per eV and atom at the Fermi level.", "The resistivity times λ is 21.7 × 10⁻¹⁶ Ω m² in the ab plane and 23.5 along c, with a harmonic mean of 22.2.", "The remaining notes are on the crystal's structure and ground state.", "Learned potentials relaxed some other structures of this formula and put them higher, and DFT didn't calculate them, so one may still be lower."]}, "run_times": {"this_property": ["r²SCAN single point with band energies, 19 runs (29 atoms, 5×5×5 k-mesh): from 33 s (bands at 19 k-points) to 5.5 min (bands at 1,108 k-points) on 16 vCPUs (Intel Xeon), summing to 56 min.", "BoltzTraP2, band interpolation and Boltzmann transport, 6 runs (29 atoms): from 4 s (9 bands, 116 irreducible k-points) to 50 s (10 bands, 2,255 irreducible k-points) on 4 vCPUs (AMD EPYC), summing to 79 s.", "BoltzTraP2, band interpolation and Boltzmann transport (29 atoms, 10 bands, 6,644 irreducible k-points): 3.2 min on 32 vCPUs (Intel Xeon).", "Together these used 17 vCPU-hours."]}}